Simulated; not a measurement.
{"formula": "In2HfBr5Cl", "space_group": "I4mm", "property": "band gap", "method": {"name": "HSE06, without phonons or spin–orbit coupling, but for the values that name the coupling", "program": "dft", "known_error": "In our tests on 31 oxides and halides of Zn, Cd, Ga, In, Ge, Sn or Sb, HSE06's gap was nearly always narrower than the measured one, by 0.55 eV on average."}, "notes": ["The change that spin–orbit coupling makes to the gap is from HSE06 made self-consistent with it.", "Coordinates of k are in the reciprocal axes of the conventional cell."], "caution": "The crystal's structure or ground state is in some doubt; see the notes after the results.", "values": {"band_gap_eV": 3.56, "gap_type": "indirect", "valence_top_at": "zone-boundary point k = (0, 0, 1)", "conduction_bottom_at": "Γ", "least_direct_gap_eV": 3.75, "least_direct_gap_at": "zone-boundary point k = (0, 0, 1)", "band_gap_with_spin_orbit_eV": 3.52, "least_direct_gap_with_spin_orbit_eV": 3.7}, "structure": {"cell": {"a": 7.375, "c": 10.243}, "sites": [["In", "4b", 0, 0.5, 0], ["Hf", "2a", 0, 0, 0.2161], ["Br", "2a", 0, 0, 0.9622], ["Br", "8c", 0.2499, 0.2499, 0.2092], ["Cl", "2a", 0, 0, 0.4517]], "relaxed_in": "r²SCAN+rVV10", "starting_structure": "a calculated one from the Alexandria database"}, "ground_state": {"method": "r²SCAN+rVV10", "program": "dft", "energy_above_hull_meV_per_atom": 12, "band_gap_eV": 2.96, "band_gap_with_spin_orbit_eV": 2.9, "magnetic_order": "none"}, "notes_on_the_results": {"notes": ["The remaining notes are on the crystal's structure and ground state.", "The crystal's relaxation moved far from the starting structure."]}, "run_times": {"this_property": ["HSE06 single point with band energies (9 atoms, 45 k-points, bands at 4 k-points): 17 s on 16 vCPUs (AMD EPYC).", "HSE06 single point (9 atoms, 16 k-points): 12 s on 16 vCPUs (Intel Xeon).", "HSE06+SOC single point (9 atoms, 16 k-points): 29 s on 16 vCPUs (AMD EPYC).", "Together these used 15 vCPU-minutes."]}}